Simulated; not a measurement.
{"formula": "TlNO3", "space_group": "P3_1", "property": "Bader charges", "method": {"name": "r²SCAN, with Bader's analysis of the density", "program": "our DFT code", "known_error": "In our tests on over 100 crystals, our DFT code's and VASP's mean charges of an element differed by 0.01 e in the median, and by about 0.3 e at most, in perchlorates, where our DFT code's match a calculation with all the electrons."}, "notes": ["Sites are numbered by element in the order of the structure's list, and are given only where an element's atoms differ by 0.05 e or more.", "A Bader charge is not an oxidation state: in a salt it's usually smaller, and in an alloy it also counts how the atoms share the space.", "Our own script averages the atoms' charges, and gives any maximum of the density on a bond between two like atoms of a non-metal or metalloid to those atoms.", "The values leave out spin–orbit coupling.", "The remaining notes are on the crystal's structure and ground state.", "The gap in r²SCAN is typically 20 to 30% too narrow, by our tests.", "With spin–orbit coupling a gap in r²SCAN is usually too narrow, so it needn't be nearer the real one than the gap without."], "caution": "The crystal's structure or ground state is in some doubt; see the notes after the results.", "structure": {"cell": {"a": 10.357, "c": 7.295}, "sites": [["Tl", "3a", 0.0878, 0.217, 0], ["Tl", "3a", 0.1127, 0.553, 0.3621], ["Tl", "3a", 0.4496, 0.2395, 0.387], ["N", "3a", 0.0959, 0.8902, 0.1439], ["N", "3a", 0.1289, 0.5952, 0.8288], ["N", "3a", 0.4591, 0.2202, 0.9119], ["O", "3a", 0.0215, 0.2504, 0.4391], ["O", "3a", 0.0593, 0.8059, 0.2802], ["O", "3a", 0.0695, 0.461, 0.7879], ["O", "3a", 0.0923, 0.639, 0.9692], ["O", "3a", 0.1147, 0.109, 0.376], ["O", "3a", 0.2297, 0.6915, 0.7261], ["O", "3a", 0.4019, 0.299, 0.9421], ["O", "3a", 0.4256, 0.1378, 0.7739], ["O", "3a", 0.5543, 0.2226, 0.0228]], "relaxed_in": "r²SCAN", "starting_structure": "a calculated one from the Materials Project"}, "values": {"mean_charges_e": {"Tl": 0.88, "N": 0.89, "O": -0.59}, "charges_of_unlike_sites_e": {"O1": -0.58, "O2": -0.58, "O3": -0.56, "O4": -0.59, "O5": -0.61, "O6": -0.61, "O7": -0.57, "O8": -0.58, "O9": -0.61}, "mean_basin_volumes_Å3": {"Tl": 28.3, "N": 5.1, "O": 14.0}}, "ground_state": {"method": "r²SCAN", "program": "our DFT code", "energy_above_hull_meV_per_atom": 0, "magnetic_order": "none"}, "notes_on_the_results": {"notes": ["The remaining notes are on the crystal's structure and ground state.", "The ground state's band edges weren't searched for again with spin–orbit coupling, so its gap with that may be too wide."]}, "run_times": {"this_property": ["Our DFT code, r²SCAN single point with Bader charges (45 atoms, 80 k-points): 27 s on 16 vCPUs (AMD EPYC)."]}}